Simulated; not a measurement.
{"material": "amorphous Fe₇₂B₁₄Co₁₄", "nominal_atomic_percent": {"B": 14.0, "Co": 14.0, "Fe": 72.0}, "how_its_cells_were_made": "The learned potential PET-OMat-S 1.0 cooled 4 melts of about 100 atoms (starting temperature 2600 to 2900 K) at 71 to 80 K/ps, with its pressure corrected to DFT's, to 45% of their starting temperature, and then to 300 K in a few ps. VASP, in r²SCAN at one k-point, with collinear spin from a ferromagnetic start, then relaxed each glass's atoms and volume at 0 K. So fast a quench leaves more disorder than a real glass has, and the composition may really crystallise or unmix.", "cell": "Number 3 of 4. One cell's values scatter about the glass's.", "atoms_in_the_cell": {"B": 14, "Co": 14, "Fe": 72}, "structure": {"method": "A learned potential's quench, relaxed in r²SCAN by VASP.", "cubic_cell_side_angstrom": 10.303, "positions_angstrom": {"B": [[0.56, 9.17, 5.28], [1.53, 3.23, 2.23], [4.47, 2.93, 3.8], [0.77, 0.69, 7.69], [1.81, 0.1, 2.35], [8.01, 5.7, 8.44], [5.53, 9.88, 1.81], [4.65, 1.65, 9.09], [6.45, 4.97, 8.23], [7.44, 0.77, 4.35], [9.06, 5.96, 3.77], [0.8, 6.35, 9.31], [5.56, 7.03, 0.13], [9.87, 3.3, 9.09]], "Co": [[7.67, 4.36, 3.64], [6.63, 1.16, 8.67], [0.26, 7.54, 0.77], [5.55, 3.38, 2.16], [3.83, 1.35, 4.86], [6.08, 9.25, 10.16], [4.41, 1.37, 7.05], [2.28, 8.0, 4.86], [0.92, 8.67, 3.13], [1.36, 4.42, 9.41], [4.0, 8.11, 9.44], [2.84, 0.49, 8.84], [5.57, 1.03, 3.2], [6.5, 6.22, 2.37]], "Fe": [[0.34, 1.61, 2.84], [1.72, 8.11, 8.75], [2.67, 7.06, 2.57], [3.91, 3.57, 5.79], [3.38, 3.37, 8.34], [7.7, 3.76, 1.22], [9.34, 7.46, 8.91], [8.96, 2.56, 4.73], [6.09, 0.25, 5.85], [6.27, 8.91, 3.63], [2.13, 1.85, 6.61], [5.36, 4.88, 4.16], [1.21, 2.19, 8.95], [8.71, 7.97, 2.87], [4.5, 5.42, 1.4], [8.93, 1.51, 0.35], [8.97, 5.85, 1.79], [9.7, 4.95, 5.41], [1.23, 5.25, 1.48], [3.74, 7.59, 7.01], [5.69, 3.19, 7.51], [2.69, 6.52, 0.17], [10.08, 9.84, 1.48], [10.24, 0.82, 5.81], [3.64, 9.56, 3.01], [2.58, 5.84, 8.09], [9.35, 10.23, 3.83], [2.29, 9.05, 0.8], [7.25, 6.6, 4.65], [7.48, 9.38, 7.76], [6.93, 5.5, 10.22], [3.05, 3.44, 0.61], [8.28, 7.0, 6.77], [7.61, 9.94, 1.91], [9.89, 5.21, 7.74], [9.86, 9.17, 7.27], [7.6, 4.36, 6.36], [6.38, 1.37, 0.72], [4.07, 0.45, 0.59], [9.96, 4.05, 3.08], [4.11, 9.4, 5.39], [9.75, 7.56, 4.9], [8.02, 1.95, 2.68], [7.61, 7.64, 0.72], [5.51, 3.41, 9.97], [10.23, 3.32, 0.86], [8.05, 9.2, 5.39], [7.89, 3.42, 8.84], [0.98, 5.98, 3.91], [7.75, 1.73, 6.59], [0.93, 6.98, 6.64], [1.31, 3.02, 4.58], [9.42, 5.27, 10.0], [4.66, 5.53, 9.13], [5.24, 5.64, 6.57], [6.29, 2.62, 4.87], [8.47, 9.56, 9.84], [9.16, 1.13, 8.36], [6.39, 7.26, 8.47], [1.84, 0.27, 4.43], [6.02, 8.06, 6.15], [1.64, 4.31, 6.57], [4.69, 8.02, 1.61], [0.55, 9.99, 9.49], [3.03, 5.81, 5.3], [9.99, 2.93, 6.96], [3.06, 1.88, 2.65], [4.65, 7.21, 4.18], [1.59, 1.33, 0.76], [4.97, 9.65, 8.0], [3.07, 4.4, 3.13], [2.04, 9.58, 6.82]]}}, "density": {"method": "The volume that VASP's r²SCAN gave after the learned potential's quench.", "known_error": "Against 31 measured amorphous metals it was 3% high on average, and its root-mean-square error in a change was 9%.", "g_per_cm3": 7.59}}